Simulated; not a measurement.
{"formula": "AgAuTe4", "space_group": "P2/c", "property": "the optical frequencies, with the atoms that move in each", "method": {"name": "lattice dynamics at Γ, starting from the crystal as relaxed in PBE", "program": "our DFT code", "run_in": "PBE", "as_run": ["Our DFT code calculated the vibrations at Γ by perturbation theory in PBE, for the relaxed crystal."], "in_general": "The harmonic frequencies at the zone centre of the primitive cell are calculated in the ground state's own method and magnetic order, for a metal or an insulator. They leave out the longitudinal shift, anharmonicity and the rest of the zone, so they can't show that a crystal is stable. Against 15 or more crystals' measurements, r²SCAN's and HSE06's highest frequency was typically 2 or 3% off, more if soft. Our DFT code gives the force constants, or VASP the forces on displaced atoms, from which our own scripts take them. The scripts impose the crystal's symmetry and the acoustic sum rule, and find the modes."}, "notes": ["Our DFT code calculated the vibrations at Γ by perturbation theory in PBE, for the relaxed crystal."], "values": {"lowest_optical_vibration_at_Γ_in_cm⁻¹": 42, "highest_vibration_at_Γ_without_the_longitudinal_shift_in_cm⁻¹": 163}, "structure": {"cell": {"a": 9.061, "b": 4.575, "c": 10.279, "beta": 123.97}, "sites": [["Ag", "2e", 0, 0.0184, 0.25], ["Au", "2b", 0.5, 0.5, 0], ["Te", "4g", 0.2034, 0.4673, 0.2055], ["Te", "4g", 0.3065, 0.1006, 0.0447]], "relaxed_in": "PBE", "starting_structure": "a measured one from the Crystallography Open Database"}, "notes_on_the_results": {"notes": ["Optical vibrations at Γ in cm⁻¹, each with the element that has the largest share of its kinetic energy: 42 (92% Te), 43 (76% Ag), 44 (48% Te), 48 (50% Te), 50 (76% Ag), 51 (47% Te), 51 (54% Ag), 53 (99% Te), 55 (69% Te), 57 (39% Ag), 61 (66% Au), 67 (65% Te), 68 (47% Te), 80 (79% Te), 83 (82% Te), 90 (64% Te), 91 (78% Te), 93 (98% Te), 103 (97% Te), 110 (98% Te), 112 (99% Te), 118 (100% Te), 122 (97% Te), 135 (96% Te), 136 (70% Te), 141 (95% Te), 143 (59% Te), 145 (100% Te), 146 (53% Ag), 150 (57% Te), 154 (56% Te), 162 (54% Au), 163 (53% Au).", "Each element's frequency in cm⁻¹, if one of its atoms moved in every primitive cell, all in step, with the other atoms held, as a root mean square over sites and directions: Ag 83, Au 102 and Te 103. The root mean square of all the frequencies at Γ, with the three acoustic ones as zero, is 100 cm⁻¹."]}, "run_times": {"this_calculation": ["Our DFT code, PBE DFPT Γ-point phonons with their ground state (12 atoms, 270 k-points): 21 min on 16 vCPUs (AMD EPYC)."]}}